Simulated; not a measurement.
{"formula": "La2Mg4RhPt", "space_group": "Amm2", "property": "relaxed structure and formation energy", "method": {"name": "r²SCAN", "program": "dft", "known_error": "On alloys and other crystals with few anions or none in our tests, it missed measured formation enthalpies by 0.05 eV per atom and volumes by 1.5% on average. Its competing phases and elements may have used any of our builds. Put on one zero, their energies agreed within 0.13 meV per atom in nine of ten, but about one magnetic run in fifty ended in another state."}, "notes": ["A learned potential took the relaxation's first steps, and DFT finished it. No distortion of lower symmetry was looked for, except any that an order of spins or orbitals brings, so the crystal may be unstable against one.", "The values with spin–orbit coupling rest on a further run, with no atom moved. All the others leave it out.", "The hull is built from a list of measured and predicted phases of these elements, in the same method. Most of those were relaxed by a learned potential and then loosely by DFT, which in a few left the potential's cell as it was.", "In our tests the cohesive energies of 22 transition metals missed by 0.4 eV per atom on average, and a compound carries its elements' errors in proportion.", "The states at the Fermi level are averaged over about 0.1 eV.", "A label such as La1 counts that element's sites, in the structure's order.", "The formation energy is relative to double hcp La, hcp Mg, fcc Rh and fcc Pt.", "Our list of phases has no other structure of this formula, so none was compared."], "values": {"formation_energy_eV_per_atom": -0.616, "energy_above_hull_meV_per_atom": 0, "cohesive_energy_eV_per_atom": 3.84, "band_gap_eV": 0.0, "states_at_fermi_level_per_eV_per_atom": 0.58, "unenhanced_sommerfeld_coefficient_mJ_per_K2_per_mol_of_atoms": 1.37, "density_g_per_cm3": 6.01, "volume_Å3_per_atom": 23.23, "magnetic_order": "none", "formation_energy_with_spin_orbit_eV_per_atom": -0.608, "band_gap_with_spin_orbit_eV": 0.0, "states_at_fermi_level_with_spin_orbit_per_eV_per_atom": 0.59, "dimensions_of_bonding": 3, "is_polar": true, "nearest_neighbours_Å": {"Mg–Rh": 2.75, "La–Rh": 2.76, "Mg–Pt": 2.8, "La–Pt": 2.96}, "neighbours": {"La1": "3 Rh (1 at 2.76 and 2 at 3.25 Å) and 10 Mg (2 at 3.38 and 8 at 3.48 Å)", "La2": "3 Pt (1 at 2.96 and 2 at 3.10 Å) and 10 Mg (2 at 3.34, 4 at 3.49 and 4 at 3.53 Å)", "Mg1": "2 Rh at 2.75 Å, 1 Pt at 2.82 Å, 4 Mg (2 at 3.02, 1 at 3.21 and 1 at 3.39 Å) and 5 La (1 at 3.38, 2 at 3.48 and 2 at 3.49 Å)", "Mg2": "2 Pt at 2.80 Å, 1 Rh at 2.86 Å, 4 Mg (2 at 3.02, 1 at 3.28 and 1 at 3.39 Å) and 5 La (1 at 3.34, 2 at 3.48 and 2 at 3.53 Å)", "Rh": "6 Mg (4 at 2.75 and 2 at 2.86 Å) and 3 La (1 at 2.76 and 2 at 3.25 Å)", "Pt": "6 Mg (4 at 2.80 and 2 at 2.82 Å) and 3 La (1 at 2.96 and 2 at 3.10 Å)"}, "lowest_mixture_of_other_formulas": [{"formula": "LaMg2Pt", "space_group": "Cmcm", "share_of_atoms": 0.5, "formation_energy_eV_per_atom": -0.753, "structure_is_by_analogy": true}, {"formula": "LaMg4Rh", "space_group": "Pmma", "share_of_atoms": 0.25, "formation_energy_eV_per_atom": -0.338, "structure_is_from": "Alexandria"}, {"formula": "LaMgRh", "space_group": "Pnma", "share_of_atoms": 0.25, "formation_energy_eV_per_atom": -0.62, "structure_is_from": "the Materials Project"}], "energy_above_that_mixture_meV_per_atom": 0}, "structure": {"cell": {"a": 8.298, "b": 4.321, "c": 10.366}, "sites": [["La", "2a", 0, 0, 0], ["La", "2b", 0.5, 0, 0.1158], ["Mg", "4c", 0.1934, 0, 0.7127], ["Mg", "4c", 0.3025, 0, 0.3971], ["Rh", "2a", 0, 0, 0.2658], ["Pt", "2b", 0.5, 0, 0.8305]], "relaxed_in": "r²SCAN", "before_relaxation": {"source": "a calculated one from the Open Quantum Materials Database", "space_group": "Amm2", "cell": {"a": 8.396, "b": 4.25, "c": 10.413}, "sites": [["La", "2a", 0, 0, 0], ["La", "2b", 0.5, 0, 0.1238], ["Mg", "4c", 0.1931, 0, 0.7165], ["Mg", "4c", 0.303, 0, 0.4066], ["Rh", "2a", 0, 0, 0.2864], ["Pt", "2b", 0.5, 0, 0.835]]}}, "notes_on_the_results": {"notes": ["No lower state came from starting with parallel spins."]}, "run_times": {"relaxation_and_ground_state": ["The learned potential PET-MAD, first guess at the structure, which DFT may not use (8 atoms): 14 s on 4 vCPUs (AMD EPYC).", "r²SCAN single point, 5 runs (8 atoms): from 17 s (240 k-points, light settings) to 29 s (240 k-points, spin-polarised, light settings) on 4 vCPUs (AMD EPYC), summing to 2.0 min.", "r²SCAN relaxation (8 atoms, 240 k-points, 8 steps): 20 s on 16 vCPUs (AMD EPYC).", "r²SCAN single point with band energies (8 atoms, 240 k-points, bands at 222 k-points): 14 s on 16 vCPUs (AMD EPYC).", "r²SCAN single point with density of states (8 atoms, 108 k-points, 864-point k-mesh for the density of states): 23 s on 4 vCPUs (AMD EPYC).", "r²SCAN+SOC single point with density of states (8 atoms, 108 k-points, 864-point k-mesh for the density of states): 32 s on 16 vCPUs (AMD EPYC).", "Together these used 28 vCPU-minutes."]}}